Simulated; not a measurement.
{"formula": "Cu5Au2Zn", "space_group": "I4/mmm", "property": "optical response and colour of a metal", "method": {"name": "r²SCAN", "program": "dft", "known_error": "In our tests on 21 metals, its reflectance near 633 nm missed the measured one by 4 percentage points in the median, but by 19 to 28 in copper, TiN and AuAl₂, and in an earlier test by 38 in VN."}, "notes": ["The spectrum is that of independent particles, without local fields or spin–orbit coupling. The free electrons' damping isn't calculated, but taken as 0.1 eV. The transitions between bands are smeared by 0.1 eV, and their lifetimes, which would smooth peaks and dips, are left out.", "A reflectance is a flat surface's at normal incidence, and the colour is that of its mirror reflection in daylight. They and ε are means over polarisations. The film is free-standing and has that mean ε, and the sunlight is AM1.5G. The sphere is far smaller than the wavelength, and a value for a range is a mean over photon energy.", "r²SCAN puts the filled d bands of Cu and Au too high, so any transitions from them begin too low, in a true metal by some tenths of an eV.", "The lowest plasmon is taken as the first energy at which ε₁ rises through zero with an ε₂ under 2, or under 5 if that zero is sharp."], "caution": "The crystal's structure or ground state is in some doubt; see the notes after the results.", "values": {"unscreened_plasma_energy_of_free_electrons_eV": 8.31, "least_unscreened_plasma_energy_over_polarisations_eV": 8.14, "polarisation_of_plasmon_and_onset": "none, as they are those of the mean ε", "lowest_plasmon_eV": null, "interband_onset_eV": null, "reflectance_percent": {"450 nm": 59, "550 nm": 71, "633 nm": 83, "650 nm": 85}, "permittivity_at_633_nm": {"ε1": -14, "ε2": 5.6}, "interband_ε2": {"0.5 eV": 61, "0.75 eV": 26, "1 eV": 19, "1.25 eV": 10, "1.5 eV": 5.6, "2 eV": 4.9, "3 eV": 5.6, "5 eV": 5.0}, "plasmonic_quality_−ε1/ε2_at_633_nm": 2.5, "colour_CIELAB": {"L*": 88, "a*": 3, "b*": 11, "C*": 12}, "sunlight_absorbed_by_an_opaque_piece_percent": 18, "daylight_through_a_10_nm_film_percent": 44, "width_of_hyperbolic_range_eV": 0.0, "absorption_of_a_small_sphere_in_water_um2_per_um3": {"400 to 700 nm": 30, "700 to 1350 nm": 1.2}, "mean_interband_ε2_from_800_to_2500_nm": 21}, "structure": {"cell": {"a": 4.265, "c": 11.632}, "sites": [["Cu", "2a", 0, 0, 0], ["Cu", "8g", 0, 0.5, 0.1126], ["Au", "4e", 0, 0, 0.2489], ["Zn", "2b", 0, 0, 0.5]], "relaxed_in": "r²SCAN", "starting_structure": "a calculated one from the Alexandria database"}, "ground_state": {"method": "r²SCAN", "program": "dft", "energy_above_hull_meV_per_atom": 35, "magnetic_order": "none"}, "notes_on_the_results": {"notes": ["The free electrons' plasma energy is 8.31 eV (8.4 across c and 8.1 along c). The mean ε₁ first rises through zero at 7.28 eV, but with an ε₂ of 3.5 that is too damped to count as a plasmon. With such a loss a zero counts only if its width is under a fifth of its energy, and this one's width is more than that energy. The mean ε has no plasmon up to 24 eV.", "Up to 8 eV, the mean ε₂ of the transitions between bands has a local peak of 7.2 at 4.0 eV. It is already over 1 at 0.3 eV, the lowest energy that is looked at, so no onset is given.", "The absorption of a small sphere of it in water has no strong, clear peak between 0.5 and 5 eV, but rises to 88 μm² per μm³ by 5 eV. The sphere's plasmon needs ε₁ near −3.5 and a small ε₂.", "From 6.94 eV to 7.90 eV, ε₁ is negative for one polarisation and positive for another, and that is the widest of several such stretches. But to count as hyperbolic it has to be larger in size than ε₂ in both, and no such range is 0.05 eV wide. Within that stretch it comes nearest at 7.21 eV, where ε is −0.21 + 3.5i across c and 0.21 + 3.5i along c.", "The remaining notes are on the crystal's structure and ground state.", "The crystal's relaxation moved far from the starting structure."]}, "run_times": {"this_property": ["r²SCAN single point with independent-particle optics (8 atoms, 576 k-points, 110 bands, k·p interpolation between the k-points): 48 s on 4 vCPUs (Intel Xeon)."]}}